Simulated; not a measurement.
{"formula": "AlSb", "space_group": "P6_3mc", "property": "point defect", "of": {"defect": "Ti on Al's site"}, "method": {"name": "HSE06 supercell at one k-point, with the atoms held where r²SCAN+rVV10 left them after a search in PBEsol, and corrected for its size", "program": "VASP 6.6.1, with our DFT code for the band gap and the permittivities, and pydefect 0.10.1 for the correction"}, "notes": ["Charges from +1 to −3 were calculated, in a supercell of 48 atoms whose images lie 11.2 Å apart. There, at one mean-value k-point, away from Γ, VASP relaxed 19 defect structures with PBEsol, and then, with r²SCAN+rVV10, the best at each charge that the defect held. A relaxation stops, often at its first step in the second functional, once it is predicted to gain under 4 meV more in the first or 8 meV in the second, and that gain is counted. One that runs out of steps may have up to 50 meV left. The size correction (after Kumagai and Oba) uses a static permittivity of 11.1 to 11.7 by axis.", "Where Ti has a partly filled d or f shell, its levels are less sure, since its structures and spins come from semilocal functionals, and a hybrid too can misplace such a shell.", "Each charge's spin was chosen at a k-point that splits degenerate levels, and in PBEsol unless another came close there, so a higher one may be the true one. Only the nearest neighbours are listed, so longer bonds may be left out.", "The remaining notes are on the crystal's structure and ground state.", "The gap in r²SCAN+rVV10 is typically 20 to 30% too narrow, by our tests.", "With spin–orbit coupling a gap in r²SCAN+rVV10 is usually too narrow, so it needn't be nearer the real one than the gap without."], "caution": "Some of these results are doubtful; see the notes after them.", "values": {"host_band_gap_eV": 1.64, "stable_charges": [1, 0, -1], "transition_levels": [{"charges": "+1/0", "above_valence_band_eV": 0.01, "below_conduction_band_eV": 1.63}, {"charges": "0/-1", "above_valence_band_eV": 0.86, "below_conduction_band_eV": 0.78}]}, "structure": {"cell": {"a": 4.339, "c": 7.156}, "sites": [["Al", "2b", "1/3", "2/3", 0], ["Sb", "2b", "1/3", "2/3", 0.3736]], "relaxed_in": "r²SCAN+rVV10", "starting_structure": "a calculated one from the Materials Project"}, "ground_state": {"method": "r²SCAN+rVV10", "program": "our DFT code", "energy_above_hull_meV_per_atom": 7, "magnetic_order": "none"}, "notes_on_the_results": {"notes": ["VASP then ran HSE06 on four of the defect's structures and on the perfect cell, with the atoms held. Those are the states that were stable in r²SCAN or might become so, with any other spin that lay lowest in PBEsol but that neither of the two could hold, and the hybrid hasn't tested any other charge. The valence-band top is the perfect cell's highest level, moved by r²SCAN's step from its k-point to the true top, and the gap of 1.6 eV is HSE06's by our DFT code. These values leave out spin–orbit coupling, which narrows the ground state's gap by 0.22 eV.", "As the Fermi level rises through the gap, the defect's charge goes from +1 to 0, then −1. (+1/0) lies 0.01 eV above the valence-band top and 1.63 eV below the conduction-band bottom. (0/−1) lies 0.86 eV above the valence-band top and 0.78 eV below the conduction-band bottom.", "Counting from the valence-band top, the study from r²SCAN+rVV10's energies, in the same gap, has (+1/0) at 0.32 eV; (0/−1) at 0.94 eV.", "At a charge of +1, it has 4 Sb at 2.69 Å, where Al had 4 Sb at 2.67 Å. At a charge of 0, with one unpaired electron and 90% of the atoms' spin on one Ti, it has 4 Sb at 2.73 Å, where Al had 4 Sb at 2.67 Å. At a charge of −1, with two unpaired electrons and 93% of the atoms' spin on one Ti, it has 4 Sb at 2.75 Å, where Al had 4 Sb at 2.67 Å.", "In HSE06 some of the charge is in a band at a charge of −3, so that state is left out.", "The level (+1/0) lies so near the valence-band top that the charge +1 may not be stable.", "The remaining notes are on the crystal's structure and ground state.", "The crystal lies 7 meV per atom above another structure of this formula, a measured one (COD 9008832) in space group F-43m."], "on_the_method": {"known_error": "Twenty donors' levels were 0.13 eV from measured ones on average, but the eight deeper than 0.1 eV were 0.3 off and the worst 1.2."}}, "run_times": {"this_property": ["Our DFT code, r²SCAN single point, 2 runs (4 atoms): 5 s (108 k-points) and 6 s (486 k-points) on 4 vCPUs (AMD EPYC).", "Our DFT code, r²SCAN single point with band energies, 3 runs (4 atoms): from 5 s (108 k-points, bands at 23 k-points) to 9 s (196 k-points, bands at 4 k-points) on 4 vCPUs, summing to 22 s.", "Our DFT code, HSE06 single point with band energies (4 atoms, 144 k-points, bands at 1 k-point): 10 s on 16 vCPUs (AMD EPYC).", "Our DFT code, r²SCAN DFPT Γ-point phonons, permittivity and Born charges with their ground state (4 atoms, 245 k-points, 600-point k-mesh for the density and further k-points of its own for the field's response): 1.9 min on 4 vCPUs (Intel Xeon).", "pydefect, finite-size charge corrections, 24 runs: 2 to 3 s each on 4 vCPUs, summing to 60 s.", "Its runs, timed or not, include those on the perfect crystal, and the semilocal search for the defect's structures."]}}